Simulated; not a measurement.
{"formula": "C6H5BrN2", "space_group": "P2_1/c", "property": "relaxed structure and formation energy", "method": {"name": "r²SCAN+rVV10", "program": "dft", "known_error": "On molecular and organic crystals with hydrogen in our tests, none with a Hubbard U, it put 14 formation energies 0.1 eV per atom below their measured enthalpies, and made volumes 5% too small, on average. Its competing phases and elements may have used any of our builds. Put on one zero, their energies agreed within 0.13 meV per atom in nine of ten, but about one magnetic run in fifty ended in another state."}, "notes": ["The hull is built from a list of measured and predicted phases of these elements, in the same method. Most of those were relaxed by a learned potential and then loosely by DFT, which in a few left the potential's cell as it was.", "The formation energy leaves out zero-point energy, which matters with so much hydrogen, and in our tests those of compounds rich in N–H bonds lay 0.06 to 0.19 eV per atom below their measured enthalpies.", "The cohesive energy is relative to free atoms, and not to free molecules.", "An organic compound can lie far above the hull and still keep, since its bonds change only over high barriers.", "The groups are judged by their atoms' distances, and leave out bonds to metals.", "A label such as C1 counts that element's sites, in the structure's order.", "The formation energy is relative to graphite, H₂ molecules, N₂ molecules and solid Br₂.", "Our list of phases has no other structure of this formula, so none was compared."], "caution": "Some of these results are doubtful; see the notes after them.", "values": {"formation_energy_eV_per_atom": 0.002, "energy_above_hull_meV_per_atom": 300, "cohesive_energy_eV_per_atom": 4.93, "band_gap_eV": 1.91, "gap_is_direct": true, "least_direct_gap_eV": 1.91, "density_g_per_cm3": 1.87, "volume_Å3_per_atom": 11.77, "magnetic_order": "none", "covalent_groups_of_non_metals_per_formula_unit": {"C6H5N2": 1}, "dimensions_of_bonding": 0, "is_polar": false, "nearest_neighbours_Å": {"H–N": 1.05, "C–H": 1.08, "C–N": 1.16, "C–C": 1.38, "H–Br": 2.14}, "neighbours": {"C1": "1 N at 1.16 Å and 1 C at 1.43 Å (N–C–C 178°)", "C2": "3 C (1 at 1.39, 1 at 1.40 and 1 at 1.43 Å)", "C3 and C4": "1 H at 1.08 to 1.09 Å and 2 C at 1.38 to 1.40 Å (C–C–C 118°)", "C5 and C6": "1 H at 1.08 Å, 1 N at 1.34 Å and 1 C at 1.38 Å (N–C–C 120°)", "H1, H2, H3 and H4": "1 C at 1.08 to 1.09 Å", "H5": "1 N at 1.05 Å, facing 1 Br at 2.14 Å (N–H···Br 158°)", "N1": "1 C at 1.16 Å", "N2": "1 H at 1.05 Å and 2 C at 1.34 Å (C–N–C 123°)", "Br": "1 H at 2.14 Å"}, "lowest_mixture_of_other_formulas": [{"formula": "NH4Br", "space_group": "P-43m", "share_of_atoms": 0.429, "formation_energy_eV_per_atom": -0.6, "structure_is_from": "the Materials Project"}, {"formula": "C", "share_of_atoms": 0.393}, {"formula": "C3H6N6", "space_group": "P2_1/c", "share_of_atoms": 0.179, "formation_energy_eV_per_atom": -0.23}], "energy_above_that_mixture_meV_per_atom": 300}, "measured": ["Measured at 173 K: a = 7.392 Å, b = 12.259 Å, c = 8.755 Å and β = 119.94° (Zheng, Acta Crystallographica E, 2012; COD 2235161). The relaxed volume is 4.2% smaller. In the measured cell, the relaxed fractional coordinates put every atom but H within 0.06 Å of its measured place, and every H within 0.20 Å. A measured place of H is often rough, above all where it was found with X-rays, which hardly see H and put it too near the atom that it is bonded to.", "Measured: volume 12.28 Å³/atom (173 K, diffraction)."], "structure": {"cell": {"a": 7.198, "b": 12.221, "c": 8.537, "beta": 118.67}, "sites": [["C", "4e", 0.0705, 0.1424, 0.4593], ["C", "4e", 0.0986, 0.6824, 0.2043], ["C", "4e", 0.1425, 0.7052, 0.7258], ["C", "4e", 0.2215, 0.6091, 0.3399], ["C", "4e", 0.3089, 0.67, 0.8842], ["C", "4e", 0.3878, 0.6496, 0.4946], ["H", "4e", 0.0477, 0.6473, 0.6213], ["H", "4e", 0.1889, 0.5223, 0.3271], ["H", "4e", 0.3538, 0.5847, 0.9124], ["H", "4e", 0.4888, 0.5987, 0.6072], ["H", "4e", 0.4548, 0.209, 0.3691], ["N", "4e", 0.2025, 0.1103, 0.5943], ["N", "4e", 0.4245, 0.7426, 0.0119], ["Br", "4e", 0.2832, 0.0864, 0.1736]], "relaxed_in": "r²SCAN+rVV10", "before_relaxation": {"source": "a measured one from the Crystallography Open Database", "space_group": "P2_1/c", "cell": {"a": 7.392, "b": 12.259, "c": 8.755, "beta": 119.94}, "sites": [["C", "4e", 0.0705, 0.1388, 0.458], ["C", "4e", 0.0985, 0.6816, 0.2063], ["C", "4e", 0.1415, 0.7076, 0.7239], ["C", "4e", 0.2185, 0.6104, 0.3431], ["C", "4e", 0.3058, 0.6702, 0.8809], ["C", "4e", 0.3825, 0.6521, 0.4968], ["H", "4e", 0.0618, 0.6597, 0.6323], ["H", "4e", 0.1893, 0.536, 0.3318], ["H", "4e", 0.3372, 0.5962, 0.8962], ["H", "4e", 0.4665, 0.6059, 0.5898], ["H", "4e", 0.4772, 0.2079, 0.3932], ["N", "4e", 0.2003, 0.1067, 0.5892], ["N", "4e", 0.4194, 0.7405, 0.0107], ["Br", "4e", 0.2857, 0.0885, 0.1748]]}}, "notes_on_the_results": {"notes": ["DFT reaches this structure both by itself and after a learned potential has taken the relaxation's first steps. No distortion of lower symmetry was looked for, except any that an order of spins or orbitals brings, so the crystal may be unstable against one.", "The strongest bonds, judged by their lengths, form separate C₆H₅N₂ groups and single Br atoms, and the shortest contact between those is H–Br at 2.14 Å. Between atoms other than H it is N–Br at 3.14 Å.", "The relaxed crystal is itself among the listed phases, and the Materials Project or the COD lists a sample in its space group.", "No moments survive from a start with parallel spins.", "The band gap is direct, at Γ.", "In our tests on crystals of molecules, so narrow a gap in r²SCAN+rVV10 was typically 25 to 40% narrower than HSE06's, which may itself be too narrow."]}, "run_times": {"relaxation_and_ground_state": ["The learned potential PET-MAD, first guess at the structure, which DFT may not use (56 atoms): 21 s on 4 vCPUs (Intel Xeon).", "r²SCAN+rVV10 single point, 2 runs (56 atoms, 20 k-points, spin-polarised): 14 to 15 s each on 16 vCPUs (AMD EPYC).", "r²SCAN+rVV10 relaxation, 4 runs (56 atoms): from 18 s (12 k-points, 9 steps) to 30 s (20 k-points, 12 steps) on 16 vCPUs (AMD EPYC), summing to 97 s.", "r²SCAN+rVV10 single point with band energies, 2 runs (56 atoms, 20 k-points): 9 s (bands at 5 k-points) and 18 s (bands at 68 k-points) on 16 vCPUs (AMD EPYC).", "Together these used 42 vCPU-minutes."]}}